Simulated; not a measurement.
{"formula": "LiMgBrCl2", "space_group": "P2_1/m", "property": "Bader charges", "method": {"name": "r²SCAN+rVV10, with Bader's analysis of the density", "program": "our DFT code", "known_error": "In our tests on over 100 crystals, our DFT code's and VASP's mean charges of an element differed by 0.01 e in the median, and by about 0.3 e at most, in perchlorates, where our DFT code's match a calculation with all the electrons."}, "notes": ["A Bader charge is not an oxidation state: in a salt it's usually smaller, and in an alloy it also counts how the atoms share the space.", "Our own script averages the atoms' charges, and gives any maximum of the density on a bond between two like atoms of a non-metal or metalloid to those atoms.", "The remaining notes are on the crystal's structure and ground state.", "The gap of a halide in r²SCAN+rVV10 is typically 25 to 35% too narrow, by our tests."], "caution": "The crystal's structure or ground state is in some doubt; see the notes after the results.", "values": {"mean_charges_e": {"Li": 0.91, "Mg": 1.73, "Br": -0.87, "Cl": -0.89}, "mean_basin_volumes_Å3": {"Li": 3.7, "Mg": 5.6, "Br": 35.7, "Cl": 31.8}}, "structure": {"cell": {"a": 6.405, "b": 3.763, "c": 9.332, "beta": 104.3}, "sites": [["Li", "2e", 0.1912, 0.25, 0.4585], ["Mg", "2e", 0.3589, 0.25, 0.8373], ["Br", "2e", 0.5202, 0.25, 0.3316], ["Cl", "2e", 0.0014, 0.25, 0.6655], ["Cl", "2e", 0.7289, 0.25, 0.0104]], "relaxed_in": "r²SCAN+rVV10", "starting_structure": "a calculated one from the Alexandria database"}, "ground_state": {"method": "r²SCAN+rVV10", "program": "our DFT code", "energy_above_hull_meV_per_atom": 20, "magnetic_order": "none"}, "notes_on_the_results": {"notes": ["The remaining notes are on the crystal's structure and ground state.", "The crystal's relaxation moved far from the starting structure."]}, "run_times": {"this_property": ["Our DFT code, r²SCAN+rVV10 single point with Bader charges (10 atoms, 168 k-points): 27 s on 4 vCPUs (Intel Xeon)."]}}